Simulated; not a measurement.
{"formula": "Co2FeAl", "space_group": "P4/mmm", "property": "surface energy and work function", "of": {"face": "(1 1 0)", "termination": "Co2FeAl, with Co2FeAl at 2.01 Å beneath it as cut"}, "method": {"name": "r²SCAN on a slab", "program": "dft", "known_error": "In our r²SCAN tests on four faces of Fe and Ni, work functions were 0.25 to 1.0 eV too low, and Fe's mean surface energy matched measurement; other magnets' are untested."}, "notes": ["The slab was started in the crystal's magnetic order, and no other was tried at the face.", "The surface stress is rough: in our test on one face of a metal, it went from 0.8 to 1.9 N/m with the mesh and the thickness.", "The moments are sizes, for each element's outermost atoms, however deep those lie. Each is within a sphere whose radius is about 0.4 of its atom's shortest bond, so a change in that bond at the face changes the value by that alone.", "The slab is bare and stoichiometric. A learned potential (PET-OMat) chose its cut and starting positions, from which r²SCAN relaxed it. A reconstruction may have been missed, and no other thickness was tried.", "The remaining notes are on the crystal's structure and ground state.", "r²SCAN puts the magnetic metals Cr, Fe and Co too low in energy beside many of their compounds, so one that has been made can seem unstable, most of all where that element is among its competing phases.", "r²SCAN can give a metal moments that are too large, or that the real one lacks, and can choose the wrong order."], "values": {"surface_energy_J_per_m2": 2.43, "work_function_eV": 4.75, "tensile_surface_stress_averaged_over_directions_N_per_m": 1.9, "outer_atoms_move_out_from_slab_middle_A": {"Co": -0.03, "Fe": -0.05, "Al": 0.06}, "moment_within_spheres_of_topmost_atoms_μB": {"Co": 1.56, "Fe": 3.06}, "their_moment_within_spheres_in_the_crystal_μB": {"Co": 1.33, "Fe": 3.0}}, "structure": {"cell": {"a": 2.843, "c": 5.649}, "sites": [["Co", "2g", 0, 0, 0.241], ["Fe", "1c", 0.5, 0.5, 0], ["Al", "1d", 0.5, 0.5, 0.5]], "relaxed_in": "r²SCAN", "starting_structure": "a calculated one from the Open Quantum Materials Database", "slab": {"atoms": 24, "thickness_A": 12.1, "surface_cell": {"a": 4.02, "b": 5.65, "gamma": 90.0}}}, "ground_state": {"method": "r²SCAN", "program": "dft", "energy_above_hull_meV_per_atom": 34, "magnetic_order": "ferromagnetic"}, "notes_on_the_results": {"notes": ["The cut breaks 17.6 Co–Al (2.49 Å), 17.6 Co–Co (2.84 Å), 17.6 Co–Fe (2.43 Å), 8.8 Al–Al (2.84 Å) and 8.8 Fe–Fe (2.84 Å) bonds per nm², for the two new faces together.", "The remaining notes are on the crystal's structure and ground state.", "The crystal lies 34 meV per atom above another structure of this formula, one from the Materials Project in space group Fm-3m."]}, "run_times": {"this_property": ["The learned potential PET-OMat, first guess at the structure, which DFT may not use (4 atoms): 7 s on 4 vCPUs (AMD EPYC).", "The learned potential PET-OMat, screening and relaxations of candidate slabs, 3 runs (at most 96 atoms): from 19 s (1 face) to 86 s (14 faces) on 16 vCPUs, summing to 2.1 min.", "r²SCAN relaxation in a fixed cell, 4 runs (spin-polarised, cell with vacuum): from 22 s (12 atoms, 169 k-points, 4 steps) to 94 s (32 atoms, 52 k-points, 5 steps) on 16 vCPUs (AMD EPYC), summing to 3.5 min.", "r²SCAN single point, 5 runs (spin-polarised): from 23 s (8 atoms, 2,185 k-points) to 1.7 min (32 atoms, 95 k-points, cell with vacuum) on 16 vCPUs (AMD EPYC), summing to 4.5 min.", "r²SCAN single point, 3 runs (4 atoms, spin-polarised): from 25 s (4,332 k-points) to 73 s (4,620 k-points) on 4 vCPUs (AMD EPYC), summing to 2.4 min.", "Together these used 2.9 vCPU-hours.", "These runs were for 4 cuts of its faces together."]}}